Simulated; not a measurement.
{"material": "amorphous Ti₃₈Zr₂₈Y₂₁Lu₁₃ oxide", "family": "amorphous high-κ oxides", "design": {"base": "Ti", "second": "Zr", "second_percent": 28, "third": "Y", "third_percent": 21, "fourth": "Lu", "fourth_percent": 13, "nitrogen": 0}, "nominal_atomic_percent": {"Lu": 4.59, "O": 64.66, "Ti": 13.43, "Y": 7.42, "Zr": 9.89}, "method": "One cell of this glass, which learned potentials quenched from the melt and DFT then relaxed. One cell's values scatter about the glass's. Springs kept the hot anions from pairing. So fast a quench leaves more disorder than a real glass has, and the composition may really crystallise or unmix. VASP then calculated the cells in r²SCAN+rVV10 at one k-point, without spin. A cell counts as relaxed if no force is over 0.15 eV/Å. A learned potential proposes how the ions follow a strain or a field, and directions in which it slides are pinned. That can leave one cell's modulus a fifth too high. The moduli are Voigt's averages, an upper bound. Neighbours are counted within 1.32 times the cation's usual distance to its three nearest anions, and their means are over the cations. The mean bond length averages each kind of bond's median. The formation energy is from the elements' crystals and molecules, whose runs had their own cutoff and k-meshes, with no correction. The electrons' responses are plain r²SCAN's. The spectrum is of independent electrons on a finer mesh, with the empty bands raised by HSE06's shift. Tauc's line is fitted where α is 30,000 to 200,000 per cm, and no gap is given where it ends well below the cells' lowest transitions. The index is at 633 nm, from ε∞ in a finite field, with that spectrum's dispersion.", "check_against_measurements": {"summary": "Against measurements on dense films and bulk glasses of oxides and oxynitrides, this method's mean error, and its root-mean-square error in a change, were: density 1% low and 5% (45 cases); Young's modulus 18% low and 21% (29 cases); index 1% high and 3% (34 cases); dielectric constant κ 3% low and 37% (76 cases); Tauc gap 13% low and 23% (31 cases, and 1 with no value). Over amorphous materials of all sorts, they were 1% high and 2% for 50 bond lengths, and 1% high and 13% for 53 coordination numbers. No formation energy or thermal conductivity was compared.", "properties": {"density": {"bar": "met", "least_change_taken_as_resolved": "12%"}, "Young's modulus": {"bar": "missed, with an error in a change of 21% (23% among films), against a bar of 11% and 64% for predicting no change", "least_change_taken_as_resolved": "26%"}, "refractive index": {"bar": "missed, with an error in a change of 4.1% among films, against a bar of 3.5% and 19% for predicting no change", "least_change_taken_as_resolved": "7%"}, "dielectric constant κ": {"bar": "missed, with an error in a change of 37% (45% among films), against a bar of 15% and 90% for predicting no change", "least_change_taken_as_resolved": "57%"}, "Tauc gap": {"bar": "missed, with an error in a change of 23%, against a bar of 9% and 39% for predicting no change", "least_change_taken_as_resolved": "26%"}, "mean bond length": {"bar": "missed, with an error in a change of 2.7% among films, against a bar of 2% and 22% for predicting no change", "least_change_taken_as_resolved": "4%"}, "mean coordination number": {"bar": "missed, with an error in a change of 13% (15% among films), against a bar of 10% and 69% for predicting no change", "least_change_taken_as_resolved": "17%"}}}, "atoms_in_the_cell": {"Lu": 5, "O": 64, "Ti": 13, "Y": 7, "Zr": 10}, "density_g_per_cm3": 5.554, "youngs_modulus_gpa": 134.493, "mean_coordination": 6.4, "mean_bond_length_angstrom": 2.139, "formation_energy_ev_per_atom": -3.615, "static_dielectric_constant": 22.689, "refractive_index": 2.187, "tauc_gap_ev": 4.573, "bulk_modulus_gpa": 112.888, "shear_modulus_gpa": 51.671, "electronic_dielectric_constant": 4.592, "hse06_gap_between_levels_at_gamma_ev": 4.341, "failures": [], "structure_from_the_learned_potential": {"cubic_cell_side_angstrom": 10.683, "positions_angstrom": {"Lu": [[8.5, 7.17, 6.403], [5.599, 7.562, 7.662], [2.837, 8.982, 9.225], [2.694, 6.09, 6.038], [9.955, 4.556, 3.758]], "O": [[7.605, 7.174, 8.506], [5.009, 9.014, 4.231], [9.555, 9.636, 7.723], [3.318, 4.074, 10.239], [6.682, 5.413, 10.63], [2.285, 8.016, 5.033], [5.074, 10.057, 0.64], [10.112, 2.084, 1.302], [3.383, 2.131, 7.282], [4.501, 5.468, 1.201], [10.411, 2.959, 6.312], [4.837, 7.946, 2.052], [4.053, 0.299, 9.174], [4.512, 7.56, 9.719], [5.276, 2.799, 9.015], [6.474, 5.834, 3.115], [1.315, 5.728, 10.391], [1.495, 5.005, 7.729], [1.925, 7.591, 7.731], [8.547, 4.27, 2.047], [8.746, 1.541, 8.274], [2.3, 6.772, 1.818], [9.595, 8.772, 1.297], [5.993, 3.49, 5.606], [7.311, 2.458, 10.662], [6.412, 6.739, 5.748], [6.055, 0.807, 7.0], [4.216, 9.131, 7.429], [1.524, 10.427, 8.19], [9.346, 4.218, 9.137], [8.807, 2.711, 4.191], [9.972, 6.34, 7.795], [8.926, 5.091, 5.721], [1.968, 1.523, 1.016], [9.189, 6.435, 0.03], [4.481, 1.783, 0.521], [3.299, 4.008, 5.575], [7.182, 8.969, 6.536], [2.892, 3.741, 2.256], [6.195, 0.532, 3.343], [4.085, 6.39, 4.19], [0.935, 8.688, 2.69], [9.917, 0.05, 10.093], [0.822, 0.655, 5.64], [0.832, 2.569, 3.836], [7.071, 10.028, 9.036], [10.003, 8.273, 5.324], [3.314, 10.308, 2.876], [7.458, 0.114, 1.016], [0.804, 5.316, 5.181], [4.406, 5.773, 7.377], [5.932, 3.256, 2.138], [8.609, 0.756, 5.824], [6.986, 7.897, 0.706], [2.329, 9.777, 0.461], [3.863, 1.965, 3.999], [7.557, 8.27, 3.4], [0.537, 2.106, 9.168], [3.42, 0.187, 5.679], [0.529, 8.066, 9.937], [9.786, 0.098, 3.341], [9.717, 6.603, 2.816], [6.989, 4.558, 7.938], [0.631, 4.596, 1.807]], "Ti": [[5.327, 7.022, 0.511], [4.581, 0.199, 4.164], [7.763, 10.438, 7.252], [10.518, 0.473, 8.439], [1.164, 2.889, 2.075], [3.507, 0.276, 1.146], [4.372, 0.28, 7.331], [5.804, 7.188, 4.151], [0.85, 6.487, 8.759], [2.633, 5.07, 0.989], [9.974, 1.319, 4.781], [10.652, 4.717, 6.666], [7.976, 5.46, 9.183]], "Y": [[7.752, 2.102, 2.296], [8.02, 3.044, 6.427], [0.301, 10.578, 1.288], [4.746, 4.145, 3.712], [8.733, 8.703, 9.94], [2.749, 2.168, 9.43], [1.079, 9.221, 6.316]], "Zr": [[4.917, 3.856, 7.223], [0.34, 7.079, 1.08], [2.971, 8.14, 3.205], [5.341, 3.709, 0.271], [9.346, 2.495, 10.037], [6.114, 0.769, 10.111], [6.42, 9.481, 2.135], [8.0, 6.085, 1.733], [2.446, 2.118, 5.402], [9.605, 8.684, 3.442]]}}, "structure_relaxed_by_dft": {"cubic_cell_side_angstrom": 10.663, "positions_angstrom": {"Lu": [[8.509, 7.223, 6.421], [5.603, 7.57, 7.665], [2.778, 8.889, 9.298], [2.724, 6.105, 6.042], [9.96, 4.572, 3.706]], "O": [[7.605, 7.246, 8.534], [5.084, 8.997, 4.217], [9.488, 9.633, 7.67], [3.331, 4.025, 10.246], [6.703, 5.42, 10.617], [2.309, 7.978, 4.976], [5.036, 10.049, 0.694], [10.075, 2.053, 1.302], [3.316, 2.1, 7.281], [4.513, 5.421, 1.212], [10.363, 3.051, 6.252], [4.852, 7.895, 2.048], [4.1, 0.234, 9.106], [4.522, 7.552, 9.713], [5.295, 2.724, 8.955], [6.48, 5.821, 3.103], [1.365, 5.742, 10.389], [1.476, 5.011, 7.719], [1.824, 7.557, 7.699], [8.519, 4.29, 2.028], [8.685, 1.599, 8.146], [2.339, 6.746, 1.83], [9.59, 8.796, 1.289], [5.981, 3.487, 5.628], [7.274, 2.429, 10.656], [6.438, 6.69, 5.776], [5.562, 0.512, 6.229], [4.025, 8.982, 7.361], [1.6, 10.411, 8.226], [9.342, 4.19, 9.326], [8.809, 2.743, 4.158], [9.869, 6.235, 7.846], [8.938, 5.171, 5.639], [1.953, 1.524, 1.001], [9.207, 6.502, 0.029], [4.459, 1.783, 0.522], [3.299, 3.992, 5.607], [7.15, 8.962, 6.478], [2.898, 3.688, 2.312], [6.263, 0.542, 3.327], [4.126, 6.366, 4.224], [0.96, 8.682, 2.653], [9.93, 0.142, 9.95], [0.505, 0.725, 6.058], [0.855, 2.433, 3.859], [6.959, 10.13, 8.856], [10.055, 8.275, 5.322], [3.395, 10.324, 2.988], [7.467, 0.033, 0.95], [0.864, 5.324, 5.116], [4.413, 5.759, 7.409], [5.92, 3.228, 2.145], [8.406, 0.84, 5.729], [6.968, 7.909, 0.701], [2.371, 9.768, 0.558], [3.96, 1.923, 4.176], [7.597, 8.226, 3.368], [0.565, 2.134, 9.032], [3.012, 0.096, 5.651], [0.615, 8.092, 9.934], [9.825, 0.097, 3.386], [9.749, 6.602, 2.792], [7.046, 4.59, 7.94], [0.656, 4.547, 1.8]], "Ti": [[5.343, 6.974, 0.511], [4.838, 0.254, 4.445], [7.864, 10.4, 7.173], [10.632, 0.611, 8.211], [1.176, 2.839, 2.088], [3.513, 0.301, 1.302], [4.09, 0.141, 7.214], [5.829, 7.156, 4.184], [0.805, 6.443, 8.771], [2.636, 5.034, 1.016], [9.893, 1.329, 4.795], [10.653, 4.78, 6.589], [8.045, 5.489, 9.174]], "Y": [[7.756, 2.092, 2.281], [8.016, 3.159, 6.386], [0.291, 10.559, 1.208], [4.756, 4.136, 3.724], [8.653, 8.818, 9.951], [2.789, 2.09, 9.448], [1.209, 9.231, 6.268]], "Zr": [[4.871, 3.833, 7.222], [0.38, 7.103, 1.09], [3.012, 8.184, 3.175], [5.378, 3.687, 0.274], [9.271, 2.373, 10.0], [6.03, 0.735, 10.116], [6.378, 9.442, 2.166], [8.003, 6.119, 1.726], [2.394, 2.135, 5.418], [9.628, 8.67, 3.443]]}}, "run_times": ["melt and quench on the learned potential PET-MAD-S 1.6 (with VASP's single points, to correct its pressure), 6 runs (99 to 102 atoms): 4,971 to 5,549 s each on 4 vCPUs (Intel Xeon).", "r²SCAN+rVV10 relaxation in VASP, 6 runs (99 to 102 atoms): 1,238 to 4,614 s each on 16 vCPUs (AMD EPYC).", "r²SCAN response to a field in VASP, 4 runs (99 to 102 atoms): 2,371 to 2,706 s each on 16 vCPUs (AMD EPYC, Intel Xeon).", "r²SCAN+rVV10 force constants in VASP, 4 runs (99 to 102 atoms): 771 to 901 s each on 16 vCPUs (AMD EPYC, Intel Xeon).", "r²SCAN+rVV10 elastic constants in VASP, 6 runs (99 to 102 atoms): 1,578 to 2,786 s each on 16 vCPUs (AMD EPYC).", "HSE06 levels in VASP, 4 runs (99 to 102 atoms): 352 to 600 s each on 16 vCPUs (AMD EPYC).", "r²SCAN optical spectrum in VASP, 4 runs (99 to 102 atoms): 829 to 1,504 s each on 16 vCPUs (AMD EPYC)."]}